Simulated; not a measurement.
{"series": "Guests making the same hops into vacancies of amorphous W₂C: hop 1, between sites of W", "what_changes": "the guest", "about": "These values are gathered from the members' own records, and the series may have further members that aren't given here. A pair of members is compared in the methods that have both. The methods disagree on it if two put it in opposite orders, each by more than any stated margin, and it's otherwise too close to tell if one is within that margin. Signs are counted likewise. A percentage is null where the mean size is within the margin. Agreement between methods doesn't show that they're right.", "quantities": [{"quantity": "the energy of putting the guest on that site, against both elements, in eV", "methods_and_checks": ["Plane-wave PAW DFT, on paths that a learned potential proposed, in cells of 100 to 120 atoms that learned potentials quenched. The other methods are single points on them, and PBEsol's and RPBE's are scaled to their own volumes. This sort of host hasn't been checked. In metallic glasses, changes between guests in the main method's mean activation over the host's own atom missed those in measured activation energies of diffusion by 105% of their size. Sites differ, and one guest's barriers in one host scatter by a median 60% of their mean."], "members": [{"member": "Li", "r²SCAN": -0.2, "PBEsol": 0.23, "RPBE": -0.06}, {"member": "Be", "r²SCAN": 0.61, "PBEsol": 0.88, "RPBE": 0.67}, {"member": "B", "r²SCAN": 1.69, "PBEsol": 1.82, "RPBE": 1.68}, {"member": "Na", "r²SCAN": 1.04, "PBEsol": 1.55, "RPBE": 1.33}, {"member": "Mg", "r²SCAN": 0.03, "RPBE": 0.2}, {"member": "Al", "PBEsol": 0.56, "RPBE": 0.48}, {"member": "Si", "r²SCAN": 1.82, "PBEsol": 1.67, "RPBE": 1.68}, {"member": "P", "r²SCAN": 1.41, "PBEsol": 1.32, "RPBE": 1.39}, {"member": "K", "r²SCAN": 2.67, "PBEsol": 3.11, "RPBE": 3.06}, {"member": "Ti", "r²SCAN": -2.05, "PBEsol": -1.76, "RPBE": -1.8}, {"member": "V", "r²SCAN": -1.17, "PBEsol": -0.96, "RPBE": -1.03}, {"member": "Cr"}, {"member": "Mn"}, {"member": "Fe"}, {"member": "Co"}, {"member": "Ni"}, {"member": "Cu", "r²SCAN": 1.17, "PBEsol": 1.41, "RPBE": 1.23}, {"member": "Zn", "note": "With no vacancy beside it, the guest slid 1.3 Å off the site.", "r²SCAN": 0.92, "PBEsol": 1.18, "RPBE": 1.03}, {"member": "Ga", "note": "With no vacancy beside it, the guest slid 1.3 Å off the site.", "r²SCAN": 1.11, "PBEsol": 1.22, "RPBE": 1.18}, {"member": "Ge", "note": "With no vacancy beside it, the guest slid 1.4 Å off the site.", "r²SCAN": 1.49, "PBEsol": 1.5, "RPBE": 1.34}, {"member": "Y", "r²SCAN": -1.36, "PBEsol": -1.21, "RPBE": -1.17}, {"member": "Zr", "r²SCAN": -2.07, "PBEsol": -1.89, "RPBE": -1.89}, {"member": "Nb", "r²SCAN": -1.35, "PBEsol": -1.14, "RPBE": -1.21}, {"member": "Mo", "r²SCAN": -0.36, "PBEsol": -0.31, "RPBE": -0.33}, {"member": "Ru", "r²SCAN": 0.4, "PBEsol": 0.55, "RPBE": 0.42}, {"member": "Rh", "r²SCAN": 0.24, "PBEsol": 0.43, "RPBE": 0.26}, {"member": "Pd", "note": "With no vacancy beside it, the guest slid 1.1 Å off the site.", "r²SCAN": 0.5, "PBEsol": 0.8, "RPBE": 0.5}, {"member": "Ag", "note": "With no vacancy beside it, the guest slid 1.1 Å off the site.", "r²SCAN": 1.5, "PBEsol": 1.79, "RPBE": 1.52}, {"member": "In", "note": "With no vacancy beside it, the guest slid 1.0 Å off the site.", "r²SCAN": 1.46, "PBEsol": 1.71, "RPBE": 1.6}, {"member": "Sn", "note": "With no vacancy beside it, the guest slid 1.1 Å off the site.", "r²SCAN": 1.68, "PBEsol": 1.78, "RPBE": 1.63}, {"member": "Sb", "note": "With no vacancy beside it, the guest slid 1.1 Å off the site.", "r²SCAN": 2.06, "PBEsol": 1.99, "RPBE": 1.91}, {"member": "La", "r²SCAN": -0.43, "PBEsol": -0.33, "RPBE": -0.35}, {"member": "Hf", "r²SCAN": -1.99, "PBEsol": -1.79, "RPBE": -1.76}, {"member": "Re", "r²SCAN": 0.46, "PBEsol": 0.5, "RPBE": 0.48}, {"member": "Ir", "r²SCAN": 0.83, "PBEsol": 0.98, "RPBE": 0.81}, {"member": "Pt", "note": "With no vacancy beside it, the guest slid 1.2 Å off the site.", "r²SCAN": 0.53, "PBEsol": 0.83, "RPBE": 0.53}, {"member": "Au", "note": "With no vacancy beside it, the guest slid 1.2 Å off the site.", "r²SCAN": 1.41, "PBEsol": 1.61, "RPBE": 1.37}, {"member": "Bi", "r²SCAN": 2.69, "PBEsol": 2.58, "RPBE": 2.54}]}, {"quantity": "the guest's binding to the vacancy, positive where they attract, in eV", "methods_and_checks": ["Plane-wave PAW DFT, on paths that a learned potential proposed, in cells of 100 to 120 atoms that learned potentials quenched. The other methods are single points on them, and PBEsol's and RPBE's are scaled to their own volumes. This sort of host hasn't been checked. In metallic glasses, changes between guests in the main method's mean activation over the host's own atom missed those in measured activation energies of diffusion by 105% of their size. Sites differ, and one guest's barriers in one host scatter by a median 60% of their mean."], "members": [{"member": "Li", "note": "The guest's places with and without the vacancy are 2.4 Å apart, so the difference between two sites would count as binding."}, {"member": "Be", "note": "Its record lists a doubt.", "r²SCAN": 0.15, "PBEsol": 0.12}, {"member": "B", "note": "The guest's places with and without the vacancy are 2.1 Å apart, so the difference between two sites would count as binding."}, {"member": "Na", "note": "The guest's places with and without the vacancy are 2.0 Å apart, so the difference between two sites would count as binding."}, {"member": "Mg", "note": "The guest's places with and without the vacancy are 2.3 Å apart, so the difference between two sites would count as binding."}, {"member": "Al", "note": "The guest's places with and without the vacancy are 2.7 Å apart, so the difference between two sites would count as binding."}, {"member": "Si", "note": "The pair falls from its start with hardly any barrier, so that is no resting place."}, {"member": "P", "note": "The pair falls from its start with hardly any barrier, so that is no resting place."}, {"member": "K", "note": "Its record lists a doubt.", "r²SCAN": 0.98, "PBEsol": 1.01, "RPBE": 0.97}, {"member": "Ti", "r²SCAN": 0.0, "PBEsol": 0.05, "RPBE": 0.02}, {"member": "V", "r²SCAN": -0.04, "PBEsol": -0.05, "RPBE": -0.04}, {"member": "Cr"}, {"member": "Mn"}, {"member": "Fe"}, {"member": "Co"}, {"member": "Ni"}, {"member": "Cu", "note": "The guest's places with and without the vacancy are 1.7 Å apart, so the difference between two sites might count as binding."}, {"member": "Zn", "note": "The guest's places with and without the vacancy are 1.3 Å apart, so the difference between two sites might count as binding."}, {"member": "Ga", "note": "The guest's places with and without the vacancy are 1.2 Å apart, so the difference between two sites might count as binding."}, {"member": "Ge", "note": "Its record lists a doubt.", "r²SCAN": 0.04, "PBEsol": 0.21, "RPBE": -0.04}, {"member": "Y", "r²SCAN": 0.62, "PBEsol": 0.55, "RPBE": 0.56}, {"member": "Zr", "r²SCAN": 0.03, "PBEsol": 0.03, "RPBE": 0.03}, {"member": "Nb", "r²SCAN": -0.03, "PBEsol": 0.02, "RPBE": -0.01}, {"member": "Mo", "r²SCAN": -0.03, "PBEsol": -0.06, "RPBE": -0.04}, {"member": "Ru", "r²SCAN": -0.1, "PBEsol": -0.11, "RPBE": -0.04}, {"member": "Rh", "r²SCAN": -0.01, "PBEsol": -0.01, "RPBE": 0.04}, {"member": "Pd", "note": "The guest's places with and without the vacancy are 1.8 Å apart, so the difference between two sites would count as binding."}, {"member": "Ag", "note": "The guest's places with and without the vacancy are 1.5 Å apart, so the difference between two sites might count as binding."}, {"member": "In", "note": "The guest's places with and without the vacancy are 1.5 Å apart, so the difference between two sites might count as binding."}, {"member": "Sn", "note": "The guest's places with and without the vacancy are 1.2 Å apart, so the difference between two sites might count as binding."}, {"member": "Sb", "note": "Its record lists a doubt.", "r²SCAN": 0.81, "PBEsol": 0.74, "RPBE": 0.65}, {"member": "La", "note": "Its record lists a doubt.", "r²SCAN": 0.96, "PBEsol": 0.83, "RPBE": 0.85}, {"member": "Hf", "r²SCAN": 0.03, "PBEsol": 0.03, "RPBE": 0.03}, {"member": "Re", "r²SCAN": -0.03, "PBEsol": -0.05, "RPBE": -0.03}, {"member": "Ir", "r²SCAN": 0.09, "PBEsol": 0.12, "RPBE": 0.14}, {"member": "Pt", "note": "The guest's places with and without the vacancy are 1.2 Å apart, so the difference between two sites might count as binding."}, {"member": "Au", "note": "The guest's places with and without the vacancy are 1.2 Å apart, so the difference between two sites might count as binding."}, {"member": "Bi", "note": "Its record lists a doubt.", "r²SCAN": 0.97, "PBEsol": 0.93, "RPBE": 0.88}]}, {"quantity": "the hop's barrier, in eV", "methods_and_checks": ["Plane-wave PAW DFT, on paths that a learned potential proposed, in cells of 100 to 120 atoms that learned potentials quenched. The other methods are single points on them, and PBEsol's and RPBE's are scaled to their own volumes. This sort of host hasn't been checked. In metallic glasses, changes between guests in the main method's mean activation over the host's own atom missed those in measured activation energies of diffusion by 105% of their size. Sites differ, and one guest's barriers in one host scatter by a median 60% of their mean."], "members": [{"member": "Li", "note": "From both sites the guest relaxed to within 1 Å of one place, so it makes no hop between them."}, {"member": "Be", "note": "Its record lists a doubt.", "r²SCAN": 0.46, "PBEsol": 0.37, "RPBE": 0.39}, {"member": "B", "note": "Its record lists a doubt.", "r²SCAN": 1.63, "PBEsol": 1.48, "RPBE": 1.51}, {"member": "Na", "note": "From both sites the guest relaxed to within 1 Å of one place, so it makes no hop between them."}, {"member": "Mg", "note": "From both sites the guest relaxed to within 1 Å of one place, so it makes no hop between them."}, {"member": "Al", "note": "From both sites the guest relaxed to within 1 Å of one place, so it makes no hop between them."}, {"member": "Si", "note": "The guest hardly rests at its start, as its path rises by under 0.05 eV, on the band or in the single points."}, {"member": "P", "note": "The guest hardly rests at its start, as its path rises by under 0.05 eV, on the band or in the single points."}, {"member": "K", "note": "From both sites the guest relaxed to within 1 Å of one place, so it makes no hop between them."}, {"member": "Ti", "r²SCAN": 0.76, "PBEsol": 0.73, "RPBE": 0.72}, {"member": "V", "r²SCAN": 0.97, "PBEsol": 1.15, "RPBE": 1.01}, {"member": "Cr"}, {"member": "Mn"}, {"member": "Fe"}, {"member": "Co"}, {"member": "Ni"}, {"member": "Cu", "note": "Its record lists a doubt.", "r²SCAN": 0.12, "PBEsol": 0.14, "RPBE": 0.1}, {"member": "Zn", "note": "From both sites the guest relaxed to within 1 Å of one place, so it makes no hop between them."}, {"member": "Ga", "note": "From both sites the guest relaxed to within 1 Å of one place, so it makes no hop between them."}, {"member": "Ge", "note": "Its record lists a doubt.", "r²SCAN": 0.18, "PBEsol": 0.2, "RPBE": 0.15}, {"member": "Y", "r²SCAN": 0.19, "PBEsol": 0.14, "RPBE": 0.18}, {"member": "Zr", "r²SCAN": 0.33, "PBEsol": 0.34, "RPBE": 0.37}, {"member": "Nb", "r²SCAN": 0.82, "PBEsol": 0.81, "RPBE": 0.83}, {"member": "Mo", "r²SCAN": 1.12, "PBEsol": 1.07, "RPBE": 1.07}, {"member": "Ru", "r²SCAN": 0.54, "PBEsol": 0.47, "RPBE": 0.5}, {"member": "Rh", "r²SCAN": 0.22, "PBEsol": 0.21, "RPBE": 0.19}, {"member": "Pd", "note": "From both sites the guest relaxed to within 1 Å of one place, so it makes no hop between them."}, {"member": "Ag", "note": "From both sites the guest relaxed to within 1 Å of one place, so it makes no hop between them."}, {"member": "In", "note": "From both sites the guest relaxed to within 1 Å of one place, so it makes no hop between them."}, {"member": "Sn", "note": "From both sites the guest relaxed to within 1 Å of one place, so it makes no hop between them."}, {"member": "Sb", "note": "From both sites the guest relaxed to within 1 Å of one place, so it makes no hop between them."}, {"member": "La", "note": "Its record lists a doubt.", "r²SCAN": 0.33, "PBEsol": 0.1, "RPBE": 0.24}, {"member": "Hf", "r²SCAN": 0.45, "PBEsol": 0.44, "RPBE": 0.45}, {"member": "W", "r²SCAN": 1.32, "PBEsol": 1.24, "RPBE": 1.26}, {"member": "Re", "r²SCAN": 1.14, "PBEsol": 1.08, "RPBE": 1.06}, {"member": "Ir", "r²SCAN": 0.2, "PBEsol": 0.19, "RPBE": 0.18}, {"member": "Pt", "note": "The guest hardly rests at its start, as its path rises by under 0.05 eV, on the band or in the single points."}, {"member": "Au", "note": "Its record lists a doubt.", "PBEsol": 0.15, "RPBE": 0.12}, {"member": "Bi", "note": "Its record lists a doubt.", "r²SCAN": 0.15, "RPBE": 0.11}]}, {"quantity": "the energy of forming the vacancy beside the guest and making the hop, over that for the host's own atom, in eV", "methods_and_checks": ["Plane-wave PAW DFT, on paths that a learned potential proposed, in cells of 100 to 120 atoms that learned potentials quenched. The other methods are single points on them, and PBEsol's and RPBE's are scaled to their own volumes. This sort of host hasn't been checked. In metallic glasses, changes between guests in the main method's mean activation over the host's own atom missed those in measured activation energies of diffusion by 105% of their size. Sites differ, and one guest's barriers in one host scatter by a median 60% of their mean."], "members": [{"member": "Li", "note": "From both sites the guest relaxed to within 1 Å of one place, so it makes no hop between them."}, {"member": "Be", "note": "Its record lists a doubt.", "r²SCAN": -1.01, "PBEsol": -0.99, "RPBE": -0.99}, {"member": "B", "note": "The guest's places with and without the vacancy are 2.1 Å apart, so the difference between two sites would count as binding."}, {"member": "Na", "note": "From both sites the guest relaxed to within 1 Å of one place, so it makes no hop between them."}, {"member": "Mg", "note": "From both sites the guest relaxed to within 1 Å of one place, so it makes no hop between them."}, {"member": "Al", "note": "From both sites the guest relaxed to within 1 Å of one place, so it makes no hop between them."}, {"member": "Si", "note": "The guest hardly rests at its start, as its path rises by under 0.05 eV, on the band or in the single points."}, {"member": "P", "note": "The guest hardly rests at its start, as its path rises by under 0.05 eV, on the band or in the single points."}, {"member": "K", "note": "From both sites the guest relaxed to within 1 Å of one place, so it makes no hop between them."}, {"member": "Ti", "r²SCAN": -0.56, "PBEsol": -0.56, "RPBE": -0.56}, {"member": "V", "r²SCAN": -0.31, "PBEsol": -0.04, "RPBE": -0.2}, {"member": "Cr"}, {"member": "Mn"}, {"member": "Fe"}, {"member": "Co"}, {"member": "Ni"}, {"member": "Cu", "note": "The guest's places with and without the vacancy are 1.7 Å apart, so the difference between two sites might count as binding."}, {"member": "Zn", "note": "From both sites the guest relaxed to within 1 Å of one place, so it makes no hop between them."}, {"member": "Ga", "note": "From both sites the guest relaxed to within 1 Å of one place, so it makes no hop between them."}, {"member": "Ge", "note": "Its record lists a doubt.", "r²SCAN": -1.18, "PBEsol": -1.26, "RPBE": -1.07}, {"member": "Y", "r²SCAN": -1.75, "PBEsol": -1.65, "RPBE": -1.65}, {"member": "Zr", "r²SCAN": -1.02, "PBEsol": -0.93, "RPBE": -0.92}, {"member": "Nb", "r²SCAN": -0.46, "PBEsol": -0.45, "RPBE": -0.41}, {"member": "Mo", "r²SCAN": -0.16, "PBEsol": -0.11, "RPBE": -0.15}, {"member": "Ru", "r²SCAN": -0.68, "PBEsol": -0.66, "RPBE": -0.71}, {"member": "Rh", "r²SCAN": -1.09, "PBEsol": -1.03, "RPBE": -1.11}, {"member": "Pd", "note": "From both sites the guest relaxed to within 1 Å of one place, so it makes no hop between them."}, {"member": "Ag", "note": "From both sites the guest relaxed to within 1 Å of one place, so it makes no hop between them."}, {"member": "In", "note": "From both sites the guest relaxed to within 1 Å of one place, so it makes no hop between them."}, {"member": "Sn", "note": "From both sites the guest relaxed to within 1 Å of one place, so it makes no hop between them."}, {"member": "Sb", "note": "From both sites the guest relaxed to within 1 Å of one place, so it makes no hop between them."}, {"member": "La", "note": "Its record lists a doubt.", "r²SCAN": -1.94, "PBEsol": -1.97, "RPBE": -1.87}, {"member": "Hf", "r²SCAN": -0.89, "PBEsol": -0.83, "RPBE": -0.84}, {"member": "Re", "r²SCAN": -0.15, "PBEsol": -0.12, "RPBE": -0.16}, {"member": "Ir", "r²SCAN": -1.2, "PBEsol": -1.18, "RPBE": -1.22}, {"member": "Pt", "note": "The guest hardly rests at its start, as its path rises by under 0.05 eV, on the band or in the single points."}, {"member": "Au", "note": "The guest's places with and without the vacancy are 1.2 Å apart, so the difference between two sites might count as binding."}, {"member": "Bi", "note": "Its record lists a doubt.", "PBEsol": -2.3, "RPBE": -2.03}]}]}